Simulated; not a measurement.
{"step": "Ru(cymene)(chd)* → Ru(cyclo[CH2CHCHCHCHCH])(cymene)* + H*", "covered_by": "NH*, 6 in the cell, or 3.8 a nm²", "abbreviations": {"cymene": "p-cymene, C10H14", "chd": "1,3-cyclohexadiene, C6H8"}, "face": "Ru(0001)", "about": "Part of a network of reactions for the thermal atomic layer deposition of Ru on itself. The slab was cut from the crystal at rev-vdW-DF2's lattice (a = 2.711, c = 4.276 Å), and is 6.4 Å thick, with its lowest 50% of atoms held. In rev-vdW-DF2's tests of this slab with Cl, CO and an adatom, a finer k-mesh than the energies' moved an energy of adsorption by up to 0.01 eV (0.5%), a wider cell (where the site was the same) by 0.01 eV (0.6%), and more held layers by 0.07 eV (3.3%), where the percentages are of those energies' mean size.", "method": "Plane-wave PAW DFT in our DFT code. rev-vdW-DF2 made the structures and vibrations, from starts that learned potentials proposed, and r²SCAN+rVV10, optB88-vdW and RPBE are single points on those structures. optB88-vdW is close kin to rev-vdW-DF2, so their agreement shows little. RPBE has no dispersion, so it binds large fragments too weakly, to the slab and to each other. A star marks what is adsorbed. Energies are electronic, with no zero-point energy unless they say so. PET-MAD ran with D3 dispersion. The slab is Ru100, with its lowest 50 atoms held, in a cell of 1.59 nm² by 27.5 Å, with a dipole correction. Its k-mesh is 2×2 shifted for structures and 3×3 shifted for energies, which are extrapolated from a Gaussian smearing of 0.2 eV. Each energy had a search for lower electronic states. rev-vdW-DF2's also tested for a magnet, and the other methods have spin only where it found one. In a bond or a structure the slab's atoms are marked (s) and the layer's (l), and z is from the slab's highest atom under the layer alone. Atoms count as bonded within 1.22 times the sum of their covalent radii plus 0.1 Å, and hollows of different stacking aren't told apart. Wavenumbers are with the slab held still, so by the reduced mass the stretch of a bond to one of its atoms is too low, by up to about half where that atom is much the lighter. The layer is held still too, so the stretch of a heavy atom's bond to one of its light atoms can be several times too low. The layer's copies are spectators, and whatever the equation names is added to them. Every structure has that same count, which stay whole on the slab but are arranged anew, and its energy is taken against the layer alone, as its own search arranged it, which needn't be the lowest way. What is added can squeeze the spectators into the rest of a small cell, which can cost more than on a wide face at this coverage. Only a metal atom that is added, bare or in a complex, may bond to spectators, and not if one of its ligands is their like. Any other bond to one counts as another species, and so as another step. Whether such a layer would form, or last at a process's temperature, isn't tested here. Each reactant and product is at its lowest found, in a cell of its own with the whole layer. But Ru(cymene)(chd)* was sought by landing the free molecule, so a lower form may lie behind a barrier. A path may pass through such a form, and the values still count from the given one.", "the_layer_alone_in_rev-vdW-DF2": {"copies_by_their_bonds": {"N to 3 Ru": 6}}, "search": "The learned potential PET-MAD began 18 scans and 40 guesses with the bonds half made, tried tops in 112 further arrangements of the spectators, and refined the lowest. DFT tried 3 of its lowest paths, and a lower one may exist. Moves between sites, of the spectators too, are taken to be faster than the step.", "known_errors": ["Against 15 barriers of small molecules on Ru, Rh, Ir and NiAl, derived from measurements (three are those of functionals that match molecular beams, one of them RPBE), the mean absolute error was 0.41 eV (46% of the mean size) in rev-vdW-DF2, 0.50 (55%) in r²SCAN+rVV10, 0.35 (39%) in optB88-vdW and 0.16 (18%) in RPBE. On average rev-vdW-DF2 put the 7 from the gas 0.56 eV (77%) too low, the 5 splittings on the surface 0.29 eV (31%) too low and the 3 recombinations 0.28 eV (22%) too high. In rev-vdW-DF2, 29 differences between them of over 0.2 eV (0.87 on average) were 58% off, and 86% had the right sign. So rev-vdW-DF2 missed our pass mark (0.2 eV and 25%, with differences under 50% off and 85% right in sign). RPBE met it. Trends between faces are barely tested. No measured case had a halogen, a precursor or a large ligand, or was on Mo or a silicide.", "In all 26 whole reactions that were checked against tabulated enthalpies (of metal halides, carbonyls and RuO₄), all four methods put the way from the gaseous precursor to the film too far uphill, by a mean 1.6 to 1.9 eV a molecule (47% to 57% of the mean size). Their spread doesn't show this error, and how it's shared among the steps is unknown.", "That check is of clean faces. Among spectators only two values were checked, water's binding among O on Ru and CO's barrier to burning among O on Rh (with 0.44 of a layer, against the measured 0.5), and the mean absolute error was 0.18 eV (20% of the mean size) in rev-vdW-DF2, 0.33 (37%) in r²SCAN+rVV10, 0.18 (21%) in optB88-vdW and 0.27 (30%) in RPBE. These are too few for a pass.", "A lower arrangement may exist. A fragment that is no step's reactant has seldom had such a start.", "Of 161 random states and tops on covered faces, a search twice as long from another seed found one lower by over 0.1 eV for 29 (18%), by 1.12 eV at most, and only a higher one for 25. It found one for 1 of the 2 that had none.", "In 14 random cases with no spin in the narrower cells, VASP's r²SCAN+rVV10 gave the saddles' heights over their two ends within 0.008 eV of this program's on average (1.0% of their mean size), and 0.04 eV at worst."], "outcome": "The top is a saddle that was converged on DFT's forces, with a negative curvature along its mode. DFT relaxations from its two sides gave the structures before and after it. Those could stop at 0.05 eV/Å, so either may be a shelf and no true minimum.", "top_above_the_reactants_eV": {"covered": {"rev-vdW-DF2": 0.88, "r²SCAN+rVV10": 0.77, "optB88-vdW": 1.15, "RPBE": 1.7, "range": "0.93 eV, 83% of their mean size (0.38 eV without RPBE)"}, "clean": {"rev-vdW-DF2": 0.79, "r²SCAN+rVV10": 0.9, "optB88-vdW": 0.75, "RPBE": 0.16}}, "top_above_the_free_molecule_eV": {"covered": {"rev-vdW-DF2": -0.21, "r²SCAN+rVV10": -0.57, "optB88-vdW": -0.19, "RPBE": 2.17, "range": "2.74 eV, 349% of their mean size (0.38 eV without RPBE)", "signs": "differ, but only by RPBE's"}, "clean": {"rev-vdW-DF2": -1.05, "r²SCAN+rVV10": -1.44, "optB88-vdW": -1.01, "RPBE": 1.2}}, "rise_of_the_top_from_the_clean_face_eV": {"rev-vdW-DF2": 0.84, "r²SCAN+rVV10": 0.87, "optB88-vdW": 0.82, "RPBE": 0.98, "range": "0.16 eV, 18% of their mean size (0.05 eV without RPBE)", "signs": "agree"}, "rates": {"about": "By transition-state theory, at kT/h over the highest in free energy of the top and the two sides, with no tunnelling, diffusion or count of equivalent paths. Where two fragments meet, a constant is per site, and is to be multiplied by both coverages. The adsorbate's atoms vibrate harmonically on a rigid slab, with imaginary modes and those under 50 cm⁻¹ raised to that, which understates the entropy of what is loosely bound. They leave out the layer's own vibrations and the entropy of its arrangements. The products apart have no energy here, so no rise to them is counted.", "°C": [200, 300, 400], "forward": {"rev-vdW-DF2_zero_point_change_to_the_top_eV": -0.25, "rev-vdW-DF2_prefactor_over_the_top_at_300_°C_per_s": "2.9e+12", "log10_rate_constant_per_s": {"rev-vdW-DF2": [5.7, 7.0, 7.9], "r²SCAN+rVV10": [6.9, 8.0, 8.7], "optB88-vdW": [2.8, 4.6, 5.8], "RPBE": [-3.1, -0.3, 1.7], "range": [10.0, 8.3, 7.0], "range_without_RPBE": [4.1, 3.4, 2.9]}}, "from_the_gas": {"about": "Of an ideal gas that is trapped at every collision, and then either leaves or takes this step, on 15 sites a nm². It assumes a free way to where the path begins, which may be a ready hole in the layer, so the real chance may be orders of magnitude lower.", "collisions_per_site_and_s_at_10_Pa": [4500.0, 4100.0, 3800.0], "log10_chance_per_collision_if_the_way_in_is_free": {"rev-vdW-DF2": [-1.8, -2.4, -2.8], "r²SCAN+rVV10": [0.0, -0.1, -0.3], "optB88-vdW": [-1.9, -2.5, -2.8], "RPBE": [-27.1, -23.3, -20.6], "range": [27.1, 23.2, 20.3], "range_without_RPBE": [1.9, 2.4, 2.5]}}}, "in_rev-vdW-DF2": {"apart": {"Ru(cymene)(chd)*": "no bond to the slab"}, "along_the_path": {"before": {"eV_against_the_top_on_the_structures_mesh": -0.8, "parting_C35–H36_Å": 1.11, "bonded": "C to 1 Ru (×2); H to 1 Ru"}, "top": {"eV_against_the_top_on_the_structures_mesh": 0.0, "parting_C35–H36_Å": 1.53, "bonded": "C to 1 Ru (×3); H to 2 Ru"}, "after": {"eV_against_the_top_on_the_structures_mesh": -0.6, "parting_C35–H36_Å": 2.52, "bonded": "C to 3 Ru; H to 1 Ru; C to 1 Ru (×2); H to 3 Ru"}}, "at_the_top": {"bonds_to_the_slab_Å": {"C26–Ru(s)": [2.31], "C28–Ru(s)": [2.51], "C35–Ru(s)": [2.43], "H36–Ru(s)": [1.74, 2.0]}, "own_bonds_Å": {"Ru1–C6": 2.24, "C2–C6": 1.5, "Ru1–C7": 2.21, "C6–C7": 1.43, "Ru1–C9": 2.21, "C7–C9": 1.42, "Ru1–C11": 2.28, "C9–C11": 1.43, "C11–C12": 1.52, "C12–C14": 1.52, "C12–C18": 1.54, "Ru1–C22": 2.22, "C11–C22": 1.42, "Ru1–C24": 2.23, "C6–C24": 1.42, "C22–C24": 1.43, "Ru1–C26": 2.14, "Ru1–C28": 2.14, "C26–C28": 1.48, "Ru1–C30": 2.17, "C28–C30": 1.45, "C30–C32": 1.51, "C32–C35": 1.53, "Ru1–C38": 2.22, "C26–C38": 1.46, "C35–C38": 1.48}, "bader_charge_e": -0.15, "bader_charges_e": {"Ru1": 0.64, "C2": 0.04, "C6": -0.06, "C7": -0.09, "C9": -0.08, "C11": -0.06, "C12": 0.07, "C14": 0.01, "C18": 0.03, "C22": -0.1, "C24": -0.09, "C26": -0.26, "C28": -0.2, "C30": -0.1, "C32": 0.05, "C35": -0.1, "C38": -0.11}, "work_function_eV": {"the_layer_alone": 4.18, "with_it": 3.2}, "wavenumbers_cm-1": "832i 26 29 38 54 70 71 82 99 103 153 154 169 185 210 219 243 265 290 305 317 330 353 366 386 392 412 421 434 452 488 490 491 555 562 598 622 645 677 775 792 801 815 831 836 851 870 885 886 892 898 909 923 938 943 947 968 989 1008 1017 1042 1057 1071 1087 1107 1110 1120 1136 1140 1186 1198 1230 1249 1262 1288 1296 1300 1317 1340 1346 1351 1364 1366 1367 1374 1393 1425 1428 1435 1438 1447 1450 1458 1472 1503 1599 2551 2610 2839 2917 2918 2929 2940 2971 2984 2992 2994 2995 3000 3003 3007 3026 3029 3065 3078 3088 3106", "to_the_nearest_spectators_Å": ["H16–H(l) 2.22", "H29–N(l) 2.84", "H36–N(l) 2.99"], "structure_Å": "Ru1 0.00 0.00 4.09; C2 1.58 0.55 7.05; H3 1.49 1.64 7.01; H4 1.55 0.24 8.11; H5 2.57 0.27 6.65; C6 0.47 -0.11 6.28; C7 0.67 -1.39 5.68; H8 1.65 -1.87 5.74; C9 -0.37 -2.01 4.92; H10 -0.17 -2.96 4.42; C11 -1.65 -1.40 4.79; C12 -2.72 -2.09 3.96; H13 -2.26 -2.36 2.99; C14 -3.93 -1.21 3.66; H15 -4.61 -1.73 2.97; H16 -3.62 -0.28 3.16; H17 -4.49 -0.96 4.58; C18 -3.17 -3.41 4.62; H19 -2.32 -4.08 4.81; H20 -3.66 -3.21 5.59; H21 -3.88 -3.93 3.96; C22 -1.82 -0.11 5.36; H23 -2.75 0.43 5.20; C24 -0.78 0.53 6.11; H25 -0.95 1.52 6.53; C26 -0.15 0.12 1.97; H27 -0.89 -0.72 1.75; C28 1.23 -0.23 2.36; H29 1.60 -1.25 2.25; C30 1.85 0.75 3.23; H31 2.78 0.43 3.70; C32 1.77 2.21 2.88; H33 2.01 2.82 3.77; H34 2.57 2.46 2.13; C35 0.38 2.55 2.36; H36 0.70 3.53 1.23; H37 -0.05 3.44 2.84; C38 -0.57 1.41 2.48; H39 -1.64 1.64 2.44; Ru(s) -1.14 0.04 -0.12; Ru(s) 1.54 0.08 -0.11; Ru(s) 0.24 2.46 -0.07; Ru(s) 1.54 4.78 -0.08; H(l) -5.23 0.87 2.15; N(l) 4.20 -1.42 1.14; N(l) 2.87 5.59 1.17"}}, "notes": ["Ru(cymene)(chd)* is bound differently on the clean face (C to 1 Ru (×3); H to 1 Ru), so the two faces' values are of unlike states.", "In RPBE the reactant lies above the free molecule at this structure, so barriers and rates from that state mean little there."], "doubts": ["The barrier to getting through the layer from the gas has no estimate here, and may be what limits this step."], "run_times": ["a search for a fragment's layers with the learned potential PET-MAD (162 atoms): 2,599 s on 16 vCPUs (AMD EPYC).", "anneals by molecular dynamics, and relaxations with a learned potential, and not DFT (112 atoms): 93 s on one shared H100.", "relaxations with a learned potential, and not DFT (112 atoms): 1 s on one shared H100.", "rev-vdW-DF2 relaxation of a slab in our DFT code, 4 runs (112 atoms): 84 to 139 s each on 16 vCPUs (AMD EPYC).", "rev-vdW-DF2 single point on a slab in our DFT code, with a search for lower electronic states, 4 runs (112 to 151 atoms): 53 to 3,973 s each on 16 vCPUs (AMD EPYC, Intel Xeon).", "a search for a fragment's poses with the learned potential PET-MAD (139 atoms): 688 s on 16 vCPUs (AMD EPYC).", "a search for a step's saddles with the learned potential PET-MAD, 2 runs (139 to 151 atoms): 2,861 to 4,587 s each on 16 vCPUs (AMD EPYC).", "a search for a fragment's poses among spectators with the learned potential PET-MAD (151 atoms): 541 s on 16 vCPUs (AMD EPYC).", "rev-vdW-DF2 search for a saddle and its ends in our DFT code, with the learned potential PET-MAD choosing the steps (151 atoms): 4,411 s on 16 vCPUs (AMD EPYC).", "r²SCAN+rVV10 single point on a slab in our DFT code, with a search for lower electronic states, 2 runs (112 to 151 atoms): 317 to 1,391 s each on 16 vCPUs (AMD EPYC, Intel Xeon).", "optB88-vdW single point on a slab in our DFT code, with a search for lower electronic states, 2 runs (112 to 151 atoms): 142 to 197 s each on 16 vCPUs (AMD EPYC).", "RPBE single point on a slab in our DFT code, with a search for lower electronic states, 2 runs (112 to 151 atoms): 80 to 280 s each on 16 vCPUs (AMD EPYC, Intel Xeon).", "rev-vdW-DF2 force constants of an adsorbate by finite differences in our DFT code, 7 runs (151 atoms): 1,490 to 3,134 s each on 16 vCPUs (AMD EPYC, Intel Xeon)."]}